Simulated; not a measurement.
{"formula": "NaGeWO5", "space_group": "C2/c", "property": "magnetic ground state among collinear orders", "method": {"name": "r²SCAN+U (U = 3 eV on W)", "program": "dft", "known_error": "On oxides and halides with a U in our tests, it told rightly whether a magnet has a net moment or is an antiferromagnet in 158 of 184, missed measured ordered moments by 0.3 μB on average, and gave an order to 10 of 11 that really have none. Its competing phases and elements may have used any of our builds. Put on one zero, their energies agreed within 0.13 meV per atom in nine of ten, but about one magnetic run in fifty ended in another state."}, "notes": ["The moments are spins alone, and a site's is that within a sphere whose radius is about 0.4 of its atom's shortest bond. That holds only a third to three quarters of a 4d or 5d ion's spin.", "The values with spin–orbit coupling rest on a further run, with no atom moved and the spins started along c. All the others leave it out.", "The gap in r²SCAN+U may be too narrow, but a U on Mo or W can also open a gap in a crystal that is really a metal.", "The magnetic orders were compared without spin–orbit coupling, which is strong on W, and can change which is lowest.", "A U can give moments to a compound with one d electron that really has none, as it does the metal SrVO₃, and VO₂, whose ions really pair."], "caution": "Some of these results are doubtful; see the notes after them.", "structure": {"cell": {"a": 6.788, "b": 8.934, "c": 7.372, "beta": 114.51}, "sites": [["Na", "4e", 0, 0.3265, 0.25], ["Ge", "4e", 0, 0.6861, 0.25], ["W", "4a", 0, 0, 0], ["O", "4e", 0, 0.0603, 0.25], ["O", "8f", 0.1009, 0.2058, 0.6089], ["O", "8f", 0.196, 0.4379, 0.9065]], "relaxed_in": "r²SCAN+U (U = 3 eV on W)", "starting_structure": "a calculated one from the Alexandria database"}, "values": {"magnetic_order": "antiferromagnetic", "kind_of_order_is_decided_in_this_method": true, "net_moment_μB_per_formula_unit": 0.0, "site_moments_μB": {"W": [0.45, -0.45]}, "with_spin_orbit": {"sizes_of_spin_moments_μB": {"W": 0.44}}, "without_it_on_the_same_k_points": {"sizes_of_spin_moments_μB": {"W": 0.45}}, "list_of_orders": [{"order": "the ground state's order (spins opposed in none of the W–W pairs at 3.69 Å and all at 5.61 Å)", "energy_meV_per_magnetic_atom": -4.0}, {"order": "spins opposed in none of the W–W pairs at 3.69 Å and half at 5.61 Å", "energy_meV_per_magnetic_atom": -2.0}, {"order": "parallel spins", "energy_meV_per_magnetic_atom": 0}, {"order": "spins opposed in half of the W–W pairs at 3.69 Å and all at 5.61 Å", "energy_meV_per_magnetic_atom": 6.7}, {"order": "spins opposed in all of the W–W pairs at 3.69 Å and all at 5.61 Å", "energy_meV_per_magnetic_atom": 15.7}]}, "ground_state": {"method": "r²SCAN+U", "program": "dft", "energy_above_hull_meV_per_atom": 14}, "notes_on_the_results": {"notes": ["By their coarse meshes of k-points, the list's energies can be several meV off.", "Spins are parallel out to 3.69 Å, and opposed in all of the W–W pairs at 5.61 Å and in all at 5.89 Å. The spins form alternating (010) layers, 4.5 Å apart. The pairs that O bridges at over 140° are W–O–W at 3.69 Å (147°), all parallel.", "This is the lowest state found from ten collinear starts. The list's distances and energies, per W, are from rougher runs with fewer k-points, on the structure relaxed from parallel spins. With the full k-points, and relaxed only where that promised a gain, this state lies 4.0 meV per W below parallel spins. Relaxing this order promised next to no gain, so its structure is the one to which the parallel start relaxed. The list leaves out further states, from +8.1 up.", "The electrons with a U may settle in several states, and this is the lowest that a search found in this cell."]}}